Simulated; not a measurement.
{"formula": "K3Ta2AsSe11", "space_group": "Cc", "property": "relaxed structure and ground state", "method": {"name": "PBE+D3", "program": "dft", "in_general": "The crystal is relaxed with density functional theory in a plane-wave PAW code, using PBE+D3, with spin. That is PBE, a GGA functional, with the D3(BJ) correction for dispersion forces. DFT starts from a learned potential's guess (PET-MAD or PET-OMat) where that lies near the starting structure, and from the starting structure too where the guess goes far. A few collinear magnetic orders are tried wherever a moment survives, and the relaxation keeps the starting symmetry unless such an order lowers it. All this is at 0 K, for perfectly ordered crystals, without zero-point energy, spin–orbit coupling or a Hubbard U."}, "structure": {"cell": {"a": 14.828, "b": 12.768, "c": 9.812, "beta": 100.16}, "sites": [["K", "4a", 0, 0.0693, 0], ["K", "4a", 0.1169, 0.4181, 0.7522], ["K", "4a", 0.2425, 0.0761, 0.6596], ["Ta", "4a", 0.2003, 0.2278, 0.2681], ["Ta", "4a", 0.382, 0.2941, 0.0791], ["As", "4a", 0.4635, 0.1537, 0.8049], ["Se", "4a", 0.0379, 0.171, 0.6663], ["Se", "4a", 0.0862, 0.3151, 0.0701], ["Se", "4a", 0.1188, 0.3491, 0.4266], ["Se", "4a", 0.126, 0.0746, 0.3279], ["Se", "4a", 0.2039, 0.2031, 0.003], ["Se", "4a", 0.2968, 0.4701, 0.0223], ["Se", "4a", 0.3083, 0.4065, 0.2523], ["Se", "4a", 0.3346, 0.2461, 0.4817], ["Se", "4a", 0.37, 0.1526, 0.285], ["Se", "4a", 0.3926, 0.3224, 0.8172], ["Se", "4a", 0.389, 0.0925, -0.0018]], "relaxed_in": "PBE+D3", "starting_structure": "a measured one from the Crystallography Open Database", "before_relaxation": {"space_group": "Cc", "cell": {"a": 14.924, "b": 12.938, "c": 9.943, "beta": 100.32}, "sites": [["K", "4a", 0, 0.0675, 0], ["K", "4a", 0.1196, 0.4193, 0.7515], ["K", "4a", 0.2468, 0.0768, 0.6657], ["Ta", "4a", 0.2014, 0.2274, 0.272], ["Ta", "4a", 0.3861, 0.2904, 0.0871], ["As", "4a", 0.4651, 0.1494, 0.818], ["Se", "4a", 0.0383, 0.1704, 0.6733], ["Se", "4a", 0.0902, 0.3098, 0.0718], ["Se", "4a", 0.1208, 0.3481, 0.4265], ["Se", "4a", 0.1297, 0.0765, 0.3289], ["Se", "4a", 0.2062, 0.2015, 0.0126], ["Se", "4a", 0.3006, 0.4625, 0.0241], ["Se", "4a", 0.3089, 0.4046, 0.2488], ["Se", "4a", 0.3337, 0.2471, 0.4821], ["Se", "4a", 0.3703, 0.1554, 0.2944], ["Se", "4a", 0.3952, 0.3136, 0.828], ["Se", "4a", 0.4006, 0.0925, 0.0125]]}}, "values": {"volume_Å3_per_atom": 26.89, "density_g_per_cm3": 5.17, "formation_energy_eV_per_atom": -0.715, "band_gap_eV": 1.12, "least_direct_gap_eV": 1.19, "magnetic_order": "none"}, "measured": ["Measured at an unlisted temperature: a = 14.924 Å, b = 12.938 Å, c = 9.943 Å and β = 100.32° (Do and Kanatzidis, Journal of Alloys and Compounds 381, 41, 2004; COD 1536479). The relaxed volume is 3.2% smaller. In the measured cell, the relaxed fractional coordinates put every atom within 0.15 Å of its measured place. One Se atom's nearest Se in the measured crystal lies at 2.38 Å, and in the relaxed one those two lie 2.44 Å apart. Either the calculation or the measurement may be at fault, since published coordinates are often much less sure than the cell."], "notes_on_the_results": {"notes": ["Relaxed K₃Ta₂AsSe₁₁: space group Cc, 34 atoms in the primitive cell, 26.89 Å³ per atom, 5.17 g/cm³", "Neighbours: K1 has 11 Se at 3.29 to 3.99 Å [1 more Se at 4.40 Å]. K2 has 10 Se at 3.32 to 3.84 Å and 1 As at 3.86 Å [1 more Se at 4.05 Å]. K3 has 9 Se at 3.23 to 3.88 Å and 1 As at 3.48 Å [1 more Se at 4.00 Å]. Ta1 and Ta2 have 7 Se at 2.36 to 2.86 Å [distorted TaSe₇ pentagonal bipyramid]. As has 3 Se (1 at 2.40, 1 at 2.41 and 1 at 2.48 Å) and 2 K at 3.48 and 3.86 Å. Se1 and Se4 have 1 Ta at 2.36 to 2.37 Å and 4 K at 3.23 to 3.66 Å. Se2 has 1 Se at 2.44 Å, 1 Ta at 2.59 Å (Se–Se–Ta 63°) and 3 K (1 at 3.41, 1 at 3.49 and 1 at 3.84 Å). Se3 has 1 As at 2.40 Å, 1 Ta at 2.64 Å (As–Se–Ta 101°) and 2 K at 3.32 and 3.43 Å. Se5 has 1 Se at 2.44 Å, 2 Ta at 2.63 and 2.86 Å and 4 K at 3.47 to 3.88 Å. Se6 and Se8 have 1 Se at 2.38 to 2.41 Å, 1 Ta at 2.59 to 2.63 Å (Se–Se–Ta 63 to 64°) and 2 K at 3.23 to 3.48 Å. Se7 has 1 Se at 2.38 Å, 2 Ta at 2.61 and 2.81 Å and 2 K at 3.41 and 3.62 Å. Se9 has 2 Se at 2.41 and 2.98 Å, 2 Ta at 2.67 and 2.74 Å and 2 K at 3.58 and 3.84 Å. Se10 has 1 As at 2.41 Å, 1 Ta at 2.63 Å (As–Se–Ta 92°) and 3 K (1 at 3.83, 1 at 3.99 and 1 at 4.00 Å). Se11 has 1 As at 2.48 Å, 1 Ta at 2.70 Å, 1 Se at 2.98 Å and 3 K (1 at 3.62, 1 at 3.64 and 1 at 3.83 Å). The shortest Ta–Ta distance is 3.63 Å.", "Formation energy: −0.715 eV per atom, from bcc K (space group Im-3m), bcc Ta (space group Im-3m), grey As (space group R-3m) and trigonal Se (space group P3_121).", "Magnetism: no moments survive from a start with parallel spins.", "Band gap (PBE+D3): 1.12 eV, indirect, from a point near k = (0, 0.6, 0) to a point near k = (0.81, 0, −0.58). The least direct gap is 1.19 eV, at a point near k = (0.71, 0.05, 0.39). Here k is in the reciprocal axes of the conventional cell."]}, "run_times": {"this_calculation": ["The learned potential PET-MAD, first guess at the structure, which DFT may not use (34 atoms): 11 s on 4 vCPUs (Intel Xeon).", "PBE+D3 single point, 2 runs (34 atoms): 14 s (12 k-points, spin-polarised) and 29 s (45 k-points) on 16 vCPUs.", "PBE+D3 relaxation (34 atoms, 12 k-points, 10 steps): 36 s on 16 vCPUs (Intel Xeon).", "PBE+D3 single point with band energies, 3 runs (34 atoms, 12 k-points): from 50 s (bands at 60 k-points) to 79 s (bands at 73 k-points) on 16 vCPUs, summing to 3.2 min.", "s-dftd3, D3 dispersion energies at several volumes (34 atoms): 1 s on 4 vCPUs (Intel Xeon).", "Together these used 73 vCPU-minutes."]}}